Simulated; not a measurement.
{"formula": "Er3Ni19B10", "space_group": "C2/m", "property": "relaxed structure and formation energy", "method": {"name": "r²SCAN", "program": "our DFT code", "known_error": "On compounds of trivalent lanthanides with 4f in the core in our tests, it missed measured volumes by 1.5% and five formation enthalpies by 0.1 eV per atom on average. Its competing phases and elements may have used any of our builds. Put on one zero, their energies agreed within 0.13 meV per atom in nine of ten, but about one magnetic run in fifty ended in another state."}, "notes": ["A learned potential took the relaxation's first steps, and DFT finished it. No distortion of lower symmetry was looked for, except any that an order of spins or orbitals brings, so the crystal may be unstable against one.", "The hull is built from a list of measured and predicted phases of these elements, in the same method. Most of those were relaxed by a learned potential and then loosely by DFT, which in a few left the potential's cell as it was.", "The states at the Fermi level are averaged over about 0.1 eV.", "A label such as Er1 counts that element's sites, in the structure's order.", "Our list of phases has no other structure of this formula, so none was compared.", "Er is calculated as trivalent, with its 4f electrons held in the core, so their moment and levels are left out. Its PAW file is pslibrary's, regenerated with an added f projector that was set by agreement with VASP.", "Holding 4f in the core leaves false steps in formation energy from one lanthanide to the next. The energy above the hull mostly cancels these steps. A frozen 4f shell overstates the lanthanides' contraction."], "structure": {"cell": {"a": 13.041, "b": 8.623, "c": 5.709, "beta": 91.44}, "sites": [["Er", "2a", 0, 0, 0], ["Er", "4i", 0.374, 0, 0.6139], ["Ni", "2c", 0, 0, 0.5], ["Ni", "4i", 0.1621, 0, 0.7041], ["Ni", "4i", 0.1828, 0, 0.2704], ["Ni", "4i", 0.3779, 0, 0.127], ["Ni", "8j", 0.0299, 0.2589, 0.6989], ["Ni", "8j", 0.1274, 0.2496, 0.074], ["Ni", "8j", 0.2185, 0.264, 0.6979], ["B", "4g", 0, 0.3838, 0], ["B", "8j", 0.1178, 0.1829, 0.4299], ["B", "8j", 0.246, 0.1045, 0.9743]], "relaxed_in": "r²SCAN", "before_relaxation": {"source": "a calculated one from the Materials Project", "space_group": "C2/m", "cell": {"a": 13.105, "b": 8.669, "c": 5.752, "beta": 91.31}, "sites": [["Er", "2a", 0, 0, 0], ["Er", "4i", 0.3746, 0, 0.616], ["Ni", "2c", 0, 0, 0.5], ["Ni", "4i", 0.1625, 0, 0.7036], ["Ni", "4i", 0.1819, 0, 0.2706], ["Ni", "4i", 0.3778, 0, 0.1283], ["Ni", "8j", 0.0298, 0.2598, 0.6983], ["Ni", "8j", 0.1273, 0.2493, 0.0733], ["Ni", "8j", 0.2191, 0.264, 0.6974], ["B", "4g", 0, 0.3846, 0], ["B", "8j", 0.1179, 0.183, 0.4304], ["B", "8j", 0.2461, 0.1037, 0.9747]]}}, "values": {"formation_energy_eV_per_atom": -0.454, "energy_above_hull_meV_per_atom": 0, "band_gap_eV": 0.0, "states_at_fermi_level_per_eV_per_atom": 0.51, "unenhanced_sommerfeld_coefficient_mJ_per_K2_per_mol_of_atoms": 1.2, "density_g_per_cm3": 8.93, "volume_Å3_per_atom": 10.03, "magnetic_order_without_4f_moments": "none", "dimensions_of_bonding": 3, "is_polar": false, "nearest_neighbours_Å": {"B–B": 1.8, "Ni–B": 2.02, "Er–Ni": 2.74, "Er–B": 2.75}, "neighbours": {"Er1": "14 Ni at 2.74 to 2.85 Å", "Er2": "6 B (2 at 2.75, 2 at 2.83 and 2 at 2.89 Å), 14 Ni at 2.78 to 3.13 Å and 1 Er at 3.56 Å [1 more Ni at 3.52 Å]", "Ni1": "4 B at 2.24 Å, 8 Ni (2 at 2.39, 4 at 2.53 and 2 at 2.75 Å) and 2 Er at 2.85 Å", "Ni2": "4 B (2 at 2.07 and 2 at 2.29 Å), 4 Ni (3 at 2.39 and 1 at 2.50 Å) and 2 Er at 2.74 and 2.82 Å [2 more Ni at 2.82 Å]", "Ni3 and Ni4": "4 B at 2.02 to 2.11 Å, 7 Ni at 2.41 to 2.75 Å and 2 Er at 2.78 to 3.13 Å", "Ni5": "3 B (1 at 2.05, 1 at 2.07 and 1 at 2.15 Å), 7 Ni at 2.38 to 2.82 Å and 3 Er (1 at 2.85, 1 at 2.94 and 1 at 3.03 Å)", "Ni6": "4 B at 2.06 to 2.12 Å, 6 Ni at 2.37 to 2.52 Å and 2 Er at 2.75 and 2.80 Å", "Ni7": "4 B at 2.11 to 2.32 Å, 7 Ni at 2.37 to 2.60 Å and 2 Er at 2.94 and 3.09 Å", "B1": "1 B at 2.00 Å, 6 Ni (2 at 2.03, 2 at 2.06 and 2 at 2.07 Å) and 2 Er at 2.89 Å", "B2": "8 Ni at 2.02 to 2.32 Å and 1 Er at 2.75 Å", "B3": "1 B at 1.80 Å, 7 Ni at 2.07 to 2.23 Å and 1 Er at 2.83 Å"}, "lowest_mixture_of_other_formulas": [{"formula": "ErNi12B6", "space_group": "Cmc2_1", "share_of_atoms": 0.656, "formation_energy_eV_per_atom": -0.399, "structure_is_by_analogy": true}, {"formula": "ErNi4B", "space_group": "P6/mmm", "share_of_atoms": 0.217, "formation_energy_eV_per_atom": -0.503, "structure_is_from": "the Materials Project"}, {"formula": "Er2Ni3B6", "space_group": "Cmmm", "share_of_atoms": 0.127, "formation_energy_eV_per_atom": -0.646, "structure_is_from": "the Materials Project"}], "energy_above_that_mixture_meV_per_atom": -1}, "notes_on_the_results": {"notes": ["The formation energy is relative to hcp Er (taken without spin, though weak 5d moments would lower that metal by about 20 meV per atom in r²SCAN with 4f frozen), ferromagnetic fcc Ni and α-rhombohedral B.", "The relaxed crystal is itself among the listed phases, one from the Materials Project, and the Materials Project or the COD lists a sample in its space group.", "No lower state came from starting with parallel or opposed spins."]}, "run_times": {"relaxation_and_ground_state": ["The learned potential PET-OMat, first guess at the structure, which DFT may not use (32 atoms): 10 s on 4 vCPUs (AMD EPYC).", "Our DFT code, r²SCAN single point, 16 runs: from 13 s (32 atoms, 96 k-points, light settings) to 47 s (64 atoms, 48 k-points, spin-polarised, light settings) on 16 vCPUs, summing to 8.2 min.", "Our DFT code, r²SCAN relaxation (32 atoms, 120 k-points, 5 steps): 42 s on 16 vCPUs (AMD EPYC).", "Our DFT code, r²SCAN single point with band energies (32 atoms, 160 k-points, bands at 206 k-points): 62 s on 16 vCPUs (AMD EPYC).", "Together these used 2.7 vCPU-hours."]}}